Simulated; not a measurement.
{"formula": "TiO2", "space_group": "P4_2/mnm", "property": "relaxed structure and ground state", "method": {"name": "PBE", "program": "VASP 6.6.1", "in_general": "The crystal is relaxed with density functional theory in VASP, a plane-wave PAW code, using PBE, a GGA functional, with spin. DFT starts from a learned potential's guess (PET-MAD or PET-OMat) where that lies near the starting structure, and from the starting structure too where the guess goes far. A few collinear magnetic orders are tried wherever a moment survives, and the relaxation keeps the starting symmetry unless such an order lowers it. All this is at 0 K, for perfectly ordered crystals, without zero-point energy, spin–orbit coupling, a Hubbard U or long-range dispersion forces. VASP gives the energies, forces and stresses, and our own optimiser moves the atoms and the cell, with the stress corrected for the finite cutoff."}, "structure": {"cell": {"a": 4.642, "c": 2.963}, "sites": [["Ti", "2a", 0, 0, 0], ["O", "4f", 0.3051, 0.3051, 0]], "relaxed_in": "PBE", "starting_structure": "a measured one from the Crystallography Open Database", "before_relaxation": {"space_group": "P4_2/mnm", "cell": {"a": 4.592, "c": 2.957}, "sites": [["Ti", "2a", 0, 0, 0], ["O", "4f", 0.305, 0.305, 0]]}}, "values": {"volume_Å3_per_atom": 10.64, "density_g_per_cm3": 4.15, "formation_energy_eV_per_atom": -3.02, "band_gap_eV": 1.85, "least_direct_gap_eV": 1.85, "magnetic_order": "none"}, "measured": ["Measured at 300 K: a = 4.592 Å and c = 2.957 Å (Swope et al., American Mineralogist 80, 448, 1995; COD 9001681). The relaxed volume is 2.4% larger. In the measured cell, the relaxed fractional coordinates put every atom within 0.01 Å of its measured place."], "notes_on_the_results": {"notes": ["Relaxed TiO₂: space group P4_2/mnm, 6 atoms in the primitive cell, 10.64 Å³ per atom, 4.15 g/cm³", "Neighbours: Ti has 6 O (4 at 1.96 and 2 at 2.00 Å) [TiO₆ octahedron, angles 82 to 98°]. O has 3 Ti (2 at 1.96 and 1 at 2.00 Å). The shortest Ti–Ti distance is 2.96 Å.", "Formation energy: −3.020 eV per atom, from hcp Ti (space group P6_3/mmc) and O₂ molecules.", "Magnetism: no moments survive from a start with parallel spins.", "Band gap (PBE): 1.85 eV, direct, at Γ."]}, "run_times": {"this_calculation": ["VASP, PBE single point, 2 runs (6 atoms): 12 s (300 k-points) and 17 s (72 k-points, spin-polarised, light settings) on 16 vCPUs (AMD EPYC).", "The learned potential PET-OMat, finite-difference Hessian to precondition DFT's relaxation (6 atoms): 11 s on 4 vCPUs (AMD EPYC).", "VASP, PBE relaxation (6 atoms, 72 k-points, 2 steps): 14 s on 16 vCPUs (Intel Xeon).", "VASP, PBE single point with band energies (6 atoms, 128 k-points, bands at 139 k-points): 26 s on 16 vCPUs (AMD EPYC).", "Together these used 19 vCPU-minutes."]}}